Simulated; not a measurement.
{"reaction": "ZnH(CF3) → ZnH + CF3", "what": "Loss of CF3 from hydrido(trifluoromethyl)zinc as a radical, in the gas", "ligands": {"CF3": "trifluoromethyl"}, "about": "Each species is calculated as one uncharged molecule in vacuum, in its lowest form found, whatever its form in a real solid, liquid or vapour. Molecules are chosen to fill series, and some have never been made.", "series": ["Loss of CF3 from MH(CF3) as a radical, in the gas", "Loss of X from ZnHX as a radical, in the gas", "Loss of CF3 from Zn(CF3)Z as a radical, in the gas"], "method": {"program": "The DFT code, in Gaussian basis sets, with all electrons and scalar relativity (X2C).", "structures": "Shapes, conformers and spins were searched with the learned potential OrbMol-v2. The lowest few of each spin were then relaxed in PBE0-D3(BJ), which also gave the harmonic vibrations. That used x2c-TZVPPall on C and H, and the energies' basis on other atoms.", "energies": "Single points on those structures, each with a search for lower electronic states, in x2c-TZVPPall (quadruple zeta from K on) with added diffuse functions, and with no counterpoise correction. Open shells are unrestricted, and so is a singlet where that lowers it. Each species has the spin that is lowest in ωB97M-V, which is the main method. ωB97M(2) is a double hybrid.", "CCSD(T)": "On restricted Hartree–Fock orbitals, in x2c-TZVPPall, plus MP2's change on going to x2c-QZVPPall with added diffuse functions. Hf to Hg instead have cc-pwCVTZ-PP and cc-pwCVQZ-PP, with core potentials. The valence is correlated, with any shells just under it, and the rest is frozen. It isn't extrapolated to a complete basis.", "thermal_terms": "An ideal gas at 1 bar, of rigid rotors with PBE0-D3(BJ)'s unscaled harmonic vibrations. The entropy of modes under about 100 cm⁻¹ is damped by Grimme's formula. Only one conformer counts, so entropies and free energies of floppy molecules are rough. All the methods share these terms, and the spin–orbit shift.", "charges_and_bond_orders": "Intrinsic charges and spin populations come from the DFT code's own form of intrinsic atomic orbitals, and bond orders are Wiberg–Mayer indices in similar orbitals.", "spin_orbit_coupling": "Only degenerate radicals' first-order lowering is counted, from their PBE0 orbitals, or for a free atom from the DFT code's built-in PBE atom."}, "check_against_measurements": "Bonds like this one missed the check: ωB97M-V puts the first bonds of ZnEt2, CdMe2 and HgMe2 15 to 26% over their measured values, and CCSD(T) is high too. On 36 measured main-group bond enthalpies (nearly all to H, halogens or alkyls, and none of them to Ga or In), ωB97M-V is off by a mean of 10 kJ/mol (3.1%), and passes the marks that were set beforehand.", "check_of_the_search": "Of 139 random reactions that were searched again, with 2.5 times the effort and other random starts, 0 of 263 species and 2 of 32 saddles came out over 4 kJ/mol lower. The largest fall in a barrier was 41 kJ/mol (13%). The reaction enthalpies moved by a mean of 0.1 kJ/mol (0.04%). That leaves out 1 whose repeat hadn't ended.", "products_less_reactants": {"enthalpy_at_298_K_kJ_per_mol": {"ωB97M-V": 313.6, "PBE0-D3(BJ)": 287.3, "r²SCAN-D4": 284.0, "ωB97M(2)": 312.1, "CCSD(T)": 319.8}, "agreement": "The 5 values agree on its sign. They span 36 kJ/mol, or 11% of ωB97M-V's.", "its_parts_kJ_per_mol": {"ωB97M-V electronic energy": 320.8, "spin–orbit shift": 0.0, "PBE0-D3(BJ) zero-point energy": -10.2, "heating to 298 K": 3.1}, "PBE0-D3(BJ)_entropy_at_298_K_J_per_mol_K": 155, "ωB97M-V_Gibbs_energy_at_1_bar_kJ_per_mol": {"298 K": 268, "500 K": 236, "700 K": 206}, "D3(BJ)_dispersion's_part_of_PBE0's_value_kJ_per_mol": 3.5}, "the_broken_bond_in_PBE0-D3(BJ)": {"ligand": "CF3", "distances_Å": {"Zn–C": 1.983}, "bond_order": 0.43, "relaxed_force_constant_N_per_m": 205, "ligand's_intrinsic_charge_e": -0.61, "ligand's_Bader_charge_e": -0.51, "electronic_energy_to_part_the_unrelaxed_fragments_kJ_per_mol": 326, "their_relaxation_afterwards_kJ_per_mol": {"the rest": -4, "the ligand": -29}}, "ceilings_on_the_rate": {"method": "A rough ceiling, as no path was searched: the equilibrium constant, times the rate at which the two products would rejoin if every collision of hard spheres 5 Å across did so, and at most kT/h. A barrier to rejoining, a change of spin or the need to line up makes the real rate lower, perhaps by powers of ten. It's the forward rate alone, in the high-pressure limit, so a small molecule at a reactor's pressure can be far slower, and a surface far faster. The rates aren't checked against measurements, and an error of 10 kJ/mol changes one 8-fold at 300 °C. The methods share their entropies, whose error can be tenfold too, and isn't in the spread.", "200 °C": {"log10_of_the_rate_per_s": {"ωB97M-V": -16.7, "PBE0-D3(BJ)": -13.8, "r²SCAN-D4": -13.5, "ωB97M(2)": -16.6, "CCSD(T)": -17.4}, "spread_across_methods_in_powers_of_ten": 4.0, "in_ωB97M-V": {"set_by": "the products' parting", "ΔH_kJ_per_mol": 312, "log10_of_the_prefactor_of_exp(−ΔH/RT)_per_s": 17.7}}, "300 °C": {"log10_of_the_rate_per_s": {"ωB97M-V": -10.8, "PBE0-D3(BJ)": -8.4, "r²SCAN-D4": -8.1, "ωB97M(2)": -10.6, "CCSD(T)": -11.3}, "spread_across_methods_in_powers_of_ten": 3.3, "in_ωB97M-V": {"set_by": "the products' parting", "ΔH_kJ_per_mol": 311, "log10_of_the_prefactor_of_exp(−ΔH/RT)_per_s": 17.6}}, "400 °C": {"log10_of_the_rate_per_s": {"ωB97M-V": -6.6, "PBE0-D3(BJ)": -4.5, "r²SCAN-D4": -4.3, "ωB97M(2)": -6.5, "CCSD(T)": -7.1}, "spread_across_methods_in_powers_of_ten": 2.8, "in_ωB97M-V": {"set_by": "the products' parting", "ΔH_kJ_per_mol": 310, "log10_of_the_prefactor_of_exp(−ΔH/RT)_per_s": 17.5}}}, "species": [{"species": "ZnH(CF3)", "name": "hydrido(trifluoromethyl)zinc", "formula": "CHF3Zn", "spin": "singlet", "starts_relaxed": {"by the learned potential": 24, "by DFT, until clearly higher": 3}, "in_PBE0-D3(BJ)": {"bonds_to_the_centre": [{"ligand": "H", "count": 1, "distances_Å": {"Zn–H": 1.513}, "bond_order": 0.58, "relaxed_force_constant_N_per_m": 233, "ligand's_intrinsic_charge_e": -0.48}, {"ligand": "CF3", "count": 1, "distances_Å": {"Zn–C": 1.983}, "bond_order": 0.43, "relaxed_force_constant_N_per_m": 205, "ligand's_intrinsic_charge_e": -0.61}], "angles_degrees": {"C–Zn–H": [180]}, "centre's_charge_e": {"intrinsic": 1.09, "Bader": 0.83}, "dipole_moment_D": 2.23, "highest_filled_level_eV": -8.47, "orbital_gap_eV": 7.35, "zero_point_energy_kJ_per_mol": 51.9, "entropy_at_298_K_J_per_mol_K": 314, "strongest_harmonic_infrared_bands_[cm⁻¹,km/mol]": [[465, 119], [527, 45], [1078, 454], [1181, 219], [1998, 125]], "atoms_Å": "Zn 0.000 0.000 0.000; H -1.403 -0.102 0.559; F 2.752 -0.526 0.022; C 1.839 0.129 -0.732; F 1.943 -0.393 -1.977; F 2.282 1.404 -0.826"}}, {"species": "ZnH", "name": "zinc monohydride", "formula": "HZn", "spin": "doublet", "⟨S²⟩_in_ωB97M-V": 0.756, "starts_relaxed": {"by the learned potential": 8, "by DFT, until clearly higher": 1}, "in_PBE0-D3(BJ)": {"bonds_to_the_centre": [{"ligand": "H", "count": 1, "distances_Å": {"Zn–H": 1.599}, "bond_order": 0.59, "relaxed_force_constant_N_per_m": 145, "ligand's_intrinsic_charge_e": -0.54}], "centre's_charge_e": {"intrinsic": 0.54, "Bader": 0.32}, "centre's_intrinsic_spin_population": 0.54, "dipole_moment_D": 0.49, "highest_filled_level_eV": -5.47, "orbital_gap_eV": 3.16, "zero_point_energy_kJ_per_mol": 9.4, "entropy_at_298_K_J_per_mol_K": 204, "strongest_harmonic_infrared_bands_[cm⁻¹,km/mol]": [[1575, 178]], "atoms_Å": "Zn 0.000 0.000 0.000; H -1.233 0.413 0.929"}}, {"species": "CF3", "name": "trifluoromethyl radical", "formula": "CF3", "smiles": "F[C](F)F", "spin": "doublet", "⟨S²⟩_in_ωB97M-V": 0.752}], "run_times": ["search over shapes, conformers and spins, with the learned potential OrbMol-v2, 3 runs (2 to 6 atoms): 13 to 19 s each on 4 vCPUs (AMD EPYC, Intel Xeon).", "PBE0-D3(BJ) relaxations and vibrations, in the DFT code, 3 runs (2 to 6 atoms): 15 to 187 s each on 4 vCPUs (AMD EPYC).", "single points in four functionals, with PBE0's charges and bond orders, in the DFT code, 3 runs (2 to 6 atoms): 10 to 69 s each on 4 vCPUs (AMD EPYC).", "CCSD(T) in a triple-zeta basis, and MP2 in a quadruple-zeta one, in the DFT code (6 atoms): 46 s on 8 vCPUs (AMD EPYC).", "CCSD(T) in a triple-zeta basis, and MP2 in a quadruple-zeta one, in the DFT code, 2 runs (2 to 4 atoms): 11 to 17 s each on 4 vCPUs (AMD EPYC).", "PBE0-D3(BJ) single points of the two unrelaxed fragments, in the DFT code (2 atoms): 3 s on 4 vCPUs (Intel Xeon)."]}